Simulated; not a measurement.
{"property": "XPS core-level shifts at a defect", "host": "zinc-blende GaAs", "formula": "GaAs", "space_group": "F-43m", "defect": "Zn on a site of Ga next to a vacancy of As", "symbol": "Zn_Ga–v_As(+2)", "charge": 2, "series": ["Core-level shifts of Zn in zinc-blende GaAs", "Core-level shifts of the host's atoms around a guest on a site of Ga next to a vacancy of As in zinc-blende GaAs"], "method": "Every value is calculated by DFT, and not measured, in the plane-wave PAW program VASP 6.6.1. The cell has 216 sites, on a lattice from r²SCAN in our DFT code, with one mean-value k-point, a cutoff of 410 eV, a finer grid for the density than usual and the PAW files As_GW, Ga_GW and Zn. The Ga that gets a hole has Ga_d_GW instead, whose d shell is in the valence, both with the hole and without, but not in the relaxation or the table of atoms. The start is the lowest state of this charge in an earlier search of many sites, shapes and spins, in r²SCAN and HSE06. Its relaxation is in the meta-GGA r²SCAN, as a closed shell. That state's bonds, charges and core levels are used to choose at most three atoms, within 5.5 Å of the defect. On that structure, r²SCAN, the screened hybrid HSE06 and the GGA PBEsol give each one's binding energy as the difference of two total energies (ΔSCF), without and with a whole core hole. Its electron leaves the cell, the valence electrons relax, and the atoms and the other core electrons are held. The hole has no spin, and there is no spin–orbit coupling. Such an energy holds a constant of the PAW file, so only its shift is given, from a reference in the same supercell. Our own code aligns each cell with the perfect one by its far atoms' core levels, and takes out the potential of a charged defect's images, as Kumagai and Oba's point charges (Phys. Rev. B 89, 195205) in the crystal's calculated static permittivity. Bader charges are from critic2, with the smooth valence density summed in the whole density's basins, so they can differ from all-electron ones. The warm-ups start from neutral atoms' density, which in a charged cell draws a harmless warning from VASP's mixer (BRMIX).", "definitions": "A positive shift is to a higher binding energy. It's that between two peaks of one sample, with one Fermi level, in the limit of few defects. A defect that moves the Fermi level also moves all the peaks together, which isn't counted. A charged defect's own potential is counted, with no screening by free carriers or by a nearby defect of the other sign. The initial-state part is from the Kohn–Sham core level in the ground state, and the screening part is the rest, which is negative where the electrons screen the hole better than at the reference. The final state is the one that an SCF with a closed shell reached, and there are no satellites, widths or intensities. Few atoms lie beside a dilute defect, so a shift doesn't show that its peak could be seen. A small v is a vacancy.", "lab_check": "This method missed its lab check, whose mark was a mean miss of 25%. On 36 shifts of a host's atom with one or two known bonds changed, r²SCAN's mean miss was 0.63 eV, or 56% of the measured shifts' mean size (59% in HSE06 and 52% in PBEsol). Of the 34 that were measured at 0.3 eV or more, it gave 33 the right sign and 1 almost no shift, but it gave the smaller shift of Si–H in silicon the wrong sign. All are lines of O, C, Si, Ge or As, so no metal's line was checked, and none was measured at a lone defect in a bulk crystal. They are of the same bond at a surface, at an interface or in a film, where its strain, screening and charge differ. Our shift was too large in 13 of the 14 where our defect was charged (mostly O–H), and too small in 15 of the 22 where it was neutral. On 6 shifts between two forms of a guest, mostly in heavily doped or implanted samples, r²SCAN's mean miss was 2.55 eV (89%), with every sign right. Most of that miss is from two shifts in SiO₂ between forms of opposite charge, which it made about 2.5 times too large.", "known_error": "In our tests in r²SCAN, a cell about twice as large moved 35 shifts at 16 charged defects by a mean 0.02 eV (1.5% of their mean size) and at most 0.08, and 12 shifts at 6 neutral ones by a mean 0.04 eV (6%) and at most 0.15, at a deep defect in silicon. A cutoff of 600 eV with harder PAW files for the light elements moved 20 shifts by a mean 0.01 eV (0.7%). Like atoms' core levels in the perfect cells differ by up to 0.04 eV, and mostly by under 0.01, so a shift of under 0.1 eV means little. Searching 61 defects again, with three times the random moves, found a lower state at 7 of their 183 stable charges (4%).", "notes": ["With one k-point, atoms that should be alike beside a deep defect in silicon can differ in their places and shifts, and the most shifted of them is the one given. This host's narrow gap probably gives it the same error.", "This PAW file for As freezes the shallow 3d shell that holds the hole, which can put its shifts off, above all beside O or F. "], "lines": [{"line": "Zn 2p", "atom": "Zn1", "which": "the defect's own Zn", "neighbours_in_r²SCAN": "3 As at 2.38 Å", "Bader_charge_in_r²SCAN_e": 0.52, "against": "the line of Zn_Ga(-1) in the same crystal", "shift_eV": {"r²SCAN": 1.21, "HSE06": 1.26, "PBEsol": 1.11}, "agreement_between_methods": "The three methods agree on the sign. They span 0.15 eV, or 13% of their mean size.", "parts_in_r²SCAN_eV": {"initial_state": 1.08, "screening": 0.13}, "alignment_and_images_included_in_r²SCAN_eV": 0.46, "reference_sites_in_r²SCAN": [{"neighbours": "4 As at 2.44 Å", "Bader_charge_e": 0.55}]}, {"line": "As 3d", "atom": "As3", "which": "the As whose bonds the defect changes most, or one of several such, which is on or near a site of its own, 2.4 Å from the nearest part of the defect", "neighbours_in_r²SCAN": "1 Zn at 2.38 Å and 3 Ga at 2.43 to 2.46 Å", "Bader_charge_in_r²SCAN_e": -0.68, "against": "the line of As in the perfect crystal", "shift_eV": {"r²SCAN": 0.19, "HSE06": 0.19, "PBEsol": 0.2}, "agreement_between_methods": "The three methods agree on the sign. They span 0.01 eV, or 5% of their mean size.", "parts_in_r²SCAN_eV": {"initial_state": 0.17, "screening": 0.02}, "alignment_and_images_included_in_r²SCAN_eV": 0.27, "reference_sites_in_r²SCAN": [{"neighbours": "4 Ga at 2.45 Å", "Bader_charge_e": -0.67}]}, {"line": "Ga 2p", "atom": "Ga7", "which": "the Ga whose bonds the defect changes most, or one of several such, which is on or near a site of its own, 3.0 Å from the nearest part of the defect", "neighbours_in_r²SCAN": "3 As at 2.39 to 2.40 Å", "Bader_charge_in_r²SCAN_e": 0.62, "against": "the line of Ga in the perfect crystal", "note": "With the hole the lowest empty level lies only 0.18 eV in r²SCAN and 0.09 eV in PBEsol above the highest filled one, at this k-point. So some charge may have fallen towards that hole, or another final state may lie close by, and this shift is less sure.", "shift_eV": {"r²SCAN": 1.01, "HSE06": 1.09, "PBEsol": 0.93}, "agreement_between_methods": "The three methods agree on the sign. They span 0.16 eV, or 16% of their mean size.", "parts_in_r²SCAN_eV": {"initial_state": 1.05, "screening": -0.04}, "alignment_and_images_included_in_r²SCAN_eV": 0.26, "reference_sites_in_r²SCAN": [{"neighbours": "4 As at 2.45 Å", "Bader_charge_e": 0.67}]}], "structure_in_r²SCAN": {"shape": "One Zn lies 0.46 Å from a 4-fold site of Ga, with 3 As at 2.38 Å. A 4-fold site of As is empty, 2.92 Å from the Zn.", "largest_force_eV_per_Å": 0.03, "triplet_above_the_closed_shell_at_this_structure_and_k_point_eV": 1.01, "nearest_and_most_shifted_atoms": {"columns": "atom, x, y and z (Å from the defect's middle), Bader charge (e), and initial-state shift (eV; As 3d, Ga 2p and Zn 2p) from its own site in the perfect crystal, or for one of the defect's own atoms from its reference. The initial-state shifts of Ga are rough here, with the d shell frozen, which has moved them by up to 0.6 eV, or more than their size", "rows": ["Zn1 -0.843 0.843 0.842 +0.52 +1.08", "As2 0.883 1.999 1.998 -0.68 +0.17", "As3 -1.999 -0.883 1.998 -0.68 +0.17", "As4 -1.999 2.000 -0.885 -0.68 +0.16", "Ga5 2.559 0.901 -2.560 +0.61 +1.09", "Ga6 -0.900 -2.559 -2.560 +0.61 +1.08", "Ga7 2.562 -2.562 0.902 +0.62 +1.11", "Ga8 -3.412 3.413 0.552 +0.67 +0.25", "Ga9 -3.412 0.551 3.413 +0.67 +0.25", "Ga10 -0.550 3.413 3.413 +0.67 +0.25", "As11 0.874 -3.698 -3.697 -0.66 +0.63", "As12 3.699 -0.873 -3.697 -0.66 +0.63", "As13 3.701 -3.701 -0.871 -0.66 +0.62", "Ga14 -3.457 0.605 -2.239 +0.68 +0.33", "Ga15 -0.604 -2.237 3.457 +0.68 +0.33", "Ga16 -3.456 -2.239 0.605 +0.68 +0.33", "As17 -2.032 -3.705 -0.795 -0.65 +0.58", "As18 3.706 2.033 -0.795 -0.65 +0.58"]}, "references": {"Zn_Ga(-1)": "One Zn lies on a 4-fold site of Ga, with 4 As at 2.44 Å."}, "primitive_cell_Å": ["2.8340 -2.8341 0.0000", "-2.8340 0.0000 -2.8340", "2.8340 2.8341 0.0000"], "supercell_matrix": [[3, 6, 3], [3, 0, 3], [3, 0, -3]], "nearest_image_Å": 17}, "run_times": ["r²SCAN relaxation in VASP, with core levels and a triplet's single point, 2 runs (215 to 216 atoms): 802 to 2,200 s each on 16 vCPUs (AMD EPYC).", "r²SCAN relaxation of the perfect cell in VASP, with core levels (216 atoms): 655 s on 16 vCPUs (AMD EPYC).", "r²SCAN single point in VASP, and its Bader charges in critic2, 3 runs (215 to 216 atoms): 676 to 976 s each on 16 vCPUs (AMD EPYC).", "r²SCAN single points without a core hole and with each, in VASP, from a semilocal warm-up, 5 runs (215 to 216 atoms): 730 to 1,886 s each on 16 vCPUs (AMD EPYC, Intel Xeon).", "HSE06 single point without a core hole, in VASP, from a semilocal warm-up, 5 runs (215 to 216 atoms): 1,429 to 2,607 s each on 16 vCPUs (AMD EPYC, Intel Xeon).", "HSE06 single point with a core hole, in VASP, from a semilocal warm-up, 6 runs (215 to 216 atoms): 1,613 to 2,666 s each on 16 vCPUs (AMD EPYC, Intel Xeon).", "PBEsol single points without a core hole and with each, in VASP, from a semilocal warm-up, 5 runs (215 to 216 atoms): 403 to 1,356 s each on 16 vCPUs (AMD EPYC).", "PBEsol single point without a core hole, in VASP, from a semilocal warm-up (216 atoms): 140 s on 16 vCPUs (Intel Xeon)."]}